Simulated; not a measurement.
{"film": "amorphous Ga₂O₃", "defect": "two H in an oxygen vacancy", "method": "Plane-wave PAW DFT in VASP 6.6.1, with the potentials In_d, Ga_d_GW, Zn, O and H, at 450 eV, in a periodic amorphous cell of about 72 metal atoms, made self-consistent at the one k-point (¼, ¼, ¼). Each run begins with a rough one in PBEsol, which in a charged cell gives a BRMIX warning, as it starts from neutral atoms. Every run is a single point at a structure that r²SCAN relaxed in our DFT code, in a cell that a learned potential had quenched. A defect's structure is a minimum from a search about one site. It needn't be the lowest there, nor its charge the stable one. The cell has one defect for about 100 O, and a uniform background cancels any charge. Its O are matched to the perfect film's by the least movement, which also names any vacant site, and a distance from the defect is from the nearest of that site and its H. r²SCAN and LAK are meta-GGAs, and HSE06 is a screened hybrid. A shift is a core electron's binding energy, as XPS sees it, less its element's mean in the perfect cell. An initial-state shift has no hole, and is that of the depth of r²SCAN's 1s level, for the metals too. A shift with the hole comes from the cost in total energy of taking an electron from one atom's O 1s, In 3d, Ga 2p or Zn 2p shell and out of the cell, while the valence electrons relax, without spin, and the atoms and the other core electrons are held. That cost less the 1s level's depth is set against its mean over eight O, or two atoms of that metal, drawn at random from the perfect cell, and the difference is added to the initial-state shift. A defect's cell is aligned with the perfect one on the levels of the half of the atoms that lie furthest from the defect. The atoms described are any hydroxyl's O, the nearest metal to any H on metal and, where electrons are trapped, the nearby metal or pair of metals whose spheres gain most s electrons in r²SCAN. Beside an H, those must also match the metals that hold the electrons in our DFT code. If that leaves no O or no metal, the most changed one is added, which is that within 4 Å whose 1s level the defect moves most, up or down. In, Ga and Zn count as bonded to O within 2.65, 2.35 and 2.5 Å, and to H within 2.45, 2.2 and 2.25, and H to O within 1.3.", "film's_making": "The film is modelled by 8 cubic, periodic and stoichiometric cells of 180 atoms, with no surface and no hydrogen of their own. A learned potential cooled each from a melt, at 10 K/ps from 1,900 to 700 K, at no pressure. r²SCAN relaxed the cells to zero pressure, though a cube keeps a shear stress of about 1 GPa, and aged them: it put a vacancy (neutral, and +2) or a proton at each O, or a hydride beside each metal atom, relaxed, undid that and relaxed again, and kept any form that was over 0.04 eV lower with no O–O or metal–metal bond. A wider search can still find lower ones. A sputtered or ALD film isn't made so, and its structure may differ.", "known_errors": "An initial-state shift can have the wrong sign beside a defect: in our first 450 or so defects, r²SCAN's hole added 0.4 to 1.0 eV at a hydroxyl, and took 0.3 to 1.0 eV from a metal with trapped electrons, 0.2 ± 0.1 from a hydride's metal and 0.1 ± 0.2 from an O beside a vacancy. Beside a charged defect that was alone, with no free carriers, the shifts would be roughly 0.2 eV higher for each positive charge and lower for each negative one, which can be 100% of them, and that isn't added. The few drawn atoms leave the zero of the shifts with a hole unsure by about 0.04 eV, or 8% of a shift of 0.5 eV. In five defects' cells, a cutoff of 600 eV or four k-points moved r²SCAN's shifts by at most 0.01 eV, or 2% of their mean size. Between gases, such shifts were within about 5% of those of PySCF with all electrons, though each metal had only two or three gases. No larger cell was tried, and no second code has repeated a film.", "lab_check": "Against hydroxyls' measured O 1s shifts in eight crystalline hydroxides and oxyhydroxides, r²SCAN's were 14% (0.16 eV) off on average, mostly too small, which passes our bar of 25%. LAK's and HSE06's were 12% off. In amorphous InGaZnO₄, ZnGa₂O₄ and ZnAl₂O₄, seven separations of O 1s from a metal's line, less the same in that metal's own oxide, were 92% (0.23 eV) off in r²SCAN, which misses that bar, though the sources themselves scatter by 0.1 to 0.3 eV. The shifts of metal–metal bonds in GaSe and InSe had the right sign and were 33% too small, but are too few for a test. No shift at a vacancy or a hydride was checked.", "series": "XPS shifts: pairs of H in oxygen vacancies in amorphous Ga₂O₃", "cell": {"name": "cell 3, site 104", "atoms_with_no_defect": "Ga72 O108", "side_Å": 12.74, "film's_density_g/cm³": 5.26}, "charge": "+2", "hydrogen_is": "one H on metal and a hydroxyl", "metals_about_the_vacant_site_in_the_perfect_film": "Ga3", "atoms_within_4_Å_of_the_defect_or_described_below,_by_their_numbers_in_this_cell,_xyz_in_Å": "the vacant site: 0.03 0.13 0.11; H 179: 0.00 0.00 0.00; H 180: 3.07 3.00 -0.80; O 120: 2.81 2.56 -1.66; O 163: 3.43 3.09 0.76; Ga 22: -0.33 -1.06 -1.19; Ga 7: 1.64 -0.55 0.90; Ga 6: -1.04 1.56 1.35; Ga 61: 3.65 0.89 -1.32; O 171: 0.60 0.30 2.31; O 85: 1.48 -1.79 -0.53; Ga 12: 3.37 3.50 -3.26; O 80: 0.55 2.55 0.68; O 118: -1.83 1.82 -0.33; Ga 36: 1.82 3.84 1.36; O 121: 3.55 5.16 -2.31; O 175: -1.93 -0.01 1.94; O 90: -1.93 -0.26 -1.93; Ga 39: -0.20 2.62 -1.06; Ga 9: 5.22 3.63 0.83; O 116: 3.12 0.42 0.38; O 161: 5.38 1.44 -1.55; Ga 24: -0.68 -1.18 2.60; O 158: 0.13 1.56 -2.49; O 87: 0.62 -0.98 -2.85; O 166: -1.23 -2.68 -1.14; O 73: -0.41 -2.71 1.60; O 102: 5.95 4.43 -0.61; Ga 1: 4.05 1.30 1.75; O 154: 1.05 5.28 0.44; Ga 17: -3.27 0.45 -0.75; O 107: 3.81 6.14 0.37; O 160: 5.72 1.85 1.08; Ga 5: 5.01 5.84 -1.45; O 108: 2.17 2.33 -4.18; O 176: 2.33 -1.95 1.91; O 104: 3.03 -0.25 -2.58; O 127: 5.07 3.18 -3.93; Ga 27: -1.50 0.93 -3.35; Ga 32: 2.15 -6.11 -0.20; O 130: -3.56 -1.47 -0.34; Ga 16: 2.10 -2.18 -2.42", "atoms": [{"line": "O 1s of atom 120", "is": "a hydroxyl's O", "neighbours_(and_how_many_O_each_metal_has)": "Ga at 1.89 Å (4 O), Ga at 1.94 Å (5 O); H at 0.998 Å", "from_the_defect_Å": 1.0, "in_the_perfect_film": "Ga at 1.89 Å (4 O), Ga at 1.93 Å (4 O), Ga at 1.94 Å (5 O)", "moved_from_there_Å": 0.44, "initial-state_shift_in_r²SCAN_eV": 0.68, "of_which_the_change_from_the_perfect_film_eV": 0.53, "shift_with_the_hole_eV": {"r²SCAN": 1.12, "LAK": 1.24, "HSE06": 1.14}}, {"line": "Ga 2p of atom 22", "is": "the nearest metal to an H on metal", "neighbours": "O at 1.85, 1.91, 1.93 and 2.06 Å; H at 1.63 Å; nearest metal Ga at 2.92 Å", "from_the_defect_Å": 1.63, "in_the_perfect_film": "O at 1.81, 1.86, 1.92, 1.94 and 2.10 Å; nearest metal Ga at 2.92 Å", "moved_from_there_Å": 0.06, "initial-state_shift_in_r²SCAN_eV": 0.47, "of_which_the_change_from_the_perfect_film_eV": 0.48, "shift_with_the_hole_eV": {"r²SCAN": 0.26, "LAK": 0.29, "HSE06": 0.25}}], "other_atoms_within_4_Å": {"columns": "the atom (and its neighbours), its distance from the defect in Å, its initial-state shift in r²SCAN, and the change in that from the perfect film, in eV", "rows": ["O 163 (Ga3) 1.61 0.08 0.30", "Ga 7 (4 O and 1 H, was 5 O) 1.92 0.91 0.82", "Ga 6 (5 O) 2.18 0.68 0.77", "Ga 61 (4 O) 2.25 0.35 0.23", "O 171 (Ga4, was Ga3) 2.28 1.55 0.99", "O 85 (Ga4) 2.38 0.24 0.39", "Ga 12 (5 O) 2.52 -0.12 -0.01", "O 80 (Ga3) 2.54 0.62 0.53", "O 118 (Ga3) 2.56 0.03 0.55", "Ga 36 (4 O) 2.63 0.58 0.23", "O 121 (Ga3) 2.67 -0.16 0.12", "O 175 (Ga3) 2.69 0.68 0.63", "O 90 (Ga4) 2.74 0.16 0.12", "Ga 39 (4 O) 2.76 0.50 0.05", "Ga 9 (4 O) 2.78 -0.07 0.11", "O 116 (Ga3) 2.85 0.95 0.42", "O 161 (Ga3) 2.89 0.21 0.07", "Ga 24 (4 O) 2.90 0.98 0.32", "O 158 (Ga3) 2.94 0.02 0.18", "O 87 (Ga4) 3.08 0.40 0.11", "O 166 (Ga3) 3.16 0.15 0.02", "O 73 (Ga3) 3.17 0.56 0.16", "O 102 (Ga3) 3.22 0.00 0.09", "Ga 1 (5 O) 3.22 0.47 0.27", "O 154 (Ga3) 3.28 0.41 0.14", "Ga 17 (5 O) 3.38 -0.04 0.15", "O 107 (Ga3) 3.43 -0.07 0.03", "O 160 (Ga3) 3.45 0.28 0.20", "Ga 5 (5 O) 3.50 -0.03 0.05", "O 108 (Ga3) 3.56 -0.36 0.18", "O 176 (Ga3) 3.59 0.13 0.18", "O 104 (Ga4, was Ga3) 3.70 0.27 0.45", "O 127 (Ga3) 3.72 0.11 0.11", "Ga 27 (5 O) 3.78 0.24 0.11", "Ga 32 (4 O) 3.80 0.11 0.01", "O 130 (Ga3) 3.86 -0.40 0.04", "Ga 16 (6 O, was 5 O) 3.87 -0.13 0.07"]}, "initial-state_shifts_in_r²SCAN_of_the_cell's_106_O_other_than_a_hydroxyl's": {"mean_change_from_the_perfect_film_of_the_23_within_4_Å_eV": 0.26, "greatest_eV": {"here": 1.55, "at_the_same_sites_in_the_perfect_film": 0.9}, "number_over_+0.8_eV": {"here": 4, "at_the_same_sites_in_the_perfect_film": 1}}, "rough_addition_to_the_shifts_beside_the_defect_if_it_were_alone,_with_no_background_or_free_carriers,_as_a_point_charge_in_the_film's_calculated_static_permittivity_eV": 0.48, "mean_seconds_for_one_hole_on_16_vCPUs,_with_the_last_two_starting_from_r²SCAN's_orbitals": {"the start in PBEsol": 216, "r²SCAN": 336, "LAK": 392, "HSE06": 2489}, "run_times": ["r²SCAN ground state, with core levels and field gradients, in VASP, 2 runs (180 to 181 atoms): 475 to 659 s each on 16 vCPUs (AMD EPYC, Intel Xeon).", "single points with a core hole in r²SCAN, then LAK, then HSE06, in VASP, 2 runs (181 atoms): 2,416 to 4,456 s each on 16 vCPUs (AMD EPYC, Intel Xeon).", "LAK ground state, with core levels and field gradients, in VASP (181 atoms): 632 s on 16 vCPUs (Intel Xeon).", "HSE06 ground state, with core levels and field gradients, in VASP (181 atoms): 3,801 s on 16 vCPUs (AMD EPYC)."]}